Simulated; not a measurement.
{"formula": "Bi14Mo5O36", "space_group": "C2", "property": "point defect", "of": {"defect": "Sn on Bi's site", "site": ["Bi", "4c", 0.2414, 0.0032, 0.8111]}, "method": {"name": "r²SCAN supercell at one k-point, searched from several starting structures in PBEsol, relaxed in VASP, given its energies by single points in our DFT code, corrected for its size, and set against HSE06's band edges", "program": "VASP 6.6.1 for the supercells' structures, with our DFT code for their energies, our DFT code for the band edges and the permittivity, and pydefect 0.10.1 for the correction", "known_error": "Twenty donors' levels were 0.15 eV from measured ones on average, but the seven deeper than 0.1 eV were 0.4 off and the worst 1.4; formation energies were 0.5 eV off for Schottky and Frenkel pairs, nearly all in halides, and a like calculation of neutral oxygen vacancies was 0.8 eV off. All those tests but the oxygen vacancies' had VASP's energies for the supercells, and not our DFT code's. The cells weren't relaxed again in our DFT code, which would usually change the energies only slightly. A capture's relaxation and emission peak are more sensitive to that."}, "notes": ["Only the nearest neighbours are listed, so longer bonds may be left out. In such a compound of Bi and Mo, HSE06's gap may be too wide as well as too narrow, and the levels' depths err with it. The edges' error also passes into the formation energies of charged states, and of those with a shallow or localised carrier."], "values": {"host_band_gap_eV": 3.64, "stable_charges": [1, -1], "transition_levels": [{"charges": "+1/-1", "above_valence_band_eV": 2.08, "below_conduction_band_eV": 1.55}], "formation_energy_with_fermi_level_at_valence_band_top_eV": {"+1": -0.72, "0": 1.78, "-1": 3.45}, "formation_energy_with_fermi_level_in_mid_gap_eV": 1.1, "growth_for_these_energies": {"favours_the_defect": "most", "chemical_potentials_from_elements_at_0_K_eV": {"Sn": -1.34, "Bi": 0.0}, "in_equilibrium_with": ["elemental Bi", "solid Bi₂MoO₆ from the Materials Project", "solid Bi₂Sn₂O₇ from OQMD"]}, "capture_of_a_carrier": {"charge_before": 0, "captures": "electron", "zero_phonon_line_eV": 1.97, "relaxation_energy_eV": 1.11, "mean_phonon_energy_meV": 47, "huang_rhys_factor": null, "classical_barrier_to_nonradiative_capture_eV": 0.17, "emission_peak_if_radiative_eV": 0.86, "emission_width_at_300_K_eV": 0.63}}, "structure": {"cell": {"a": 34.482, "b": 5.665, "c": 8.664, "beta": 99.48}, "sites": [["Bi", "4c", 0.0263, 0, 0.327], ["Bi", "4c", 0.0518, 0.5, 0.6067], ["Bi", "4c", 0.1049, 0.4772, 0.2676], ["Bi", "4c", 0.1301, 0.9735, 0.557], ["Bi", "4c", 0.1805, 0.0077, 0.2252], ["Bi", "4c", 0.2101, 0.5616, 0.5322], ["Bi", "4c", 0.2414, 0.0032, 0.8111], ["Mo", "2a", 0, 0.4906, 0], ["Mo", "4c", 0.0813, 0.9862, 0.94], ["Mo", "4c", 0.1611, 0.5157, 0.9007], ["O", "2b", 0, 0.2136, 0.5], ["O", "2b", 0, 0.7106, 0.5], ["O", "4c", 0.0137, 0.3199, 0.8451], ["O", "4c", 0.0393, 0.6707, 0.0896], ["O", "4c", 0.0451, 0.8552, 0.7942], ["O", "4c", 0.0683, 0.1389, 0.1049], ["O", "4c", 0.0733, 0.2666, 0.4287], ["O", "4c", 0.0764, 0.7555, 0.4466], ["O", "4c", 0.1052, 0.1895, 0.8351], ["O", "4c", 0.1181, 0.7768, 0.0165], ["O", "4c", 0.1282, 0.6139, 0.7291], ["O", "4c", 0.1497, 0.2128, 0.3777], ["O", "4c", 0.1525, 0.7272, 0.3924], ["O", "4c", 0.1559, 0.3711, 0.0839], ["O", "4c", 0.1918, 0.3157, 0.819], ["O", "4c", 0.195, 0.7467, 0.9577], ["O", "4c", 0.198, 0.9095, 0.6251], ["O", "4c", 0.2317, 0.7313, 0.3422], ["O", "4c", 0.2329, 0.2142, 0.3064]], "relaxed_in": "r²SCAN", "starting_structure": "a calculated one from the Materials Project"}, "ground_state": {"method": "r²SCAN", "program": "our DFT code", "energy_above_hull_meV_per_atom": 1, "magnetic_order": "none"}, "notes_on_the_results": {"notes": ["Charges from +1 to −1 were calculated, in a supercell of 110 atoms whose images lie 10.4 Å apart. There, at one mean-value k-point, away from Γ, VASP relaxed ten defect structures with PBEsol, and then, with r²SCAN, the best at each charge that the defect held. A relaxation stops, often at its first step in the second functional, once it is predicted to gain under 4 meV more in the first or 8 meV in the second, and that gain is counted. One that runs out of steps may have up to 50 meV left. The size correction (after Kumagai and Oba) uses a static permittivity of 28 to 43 by axis. Of three sites it is on the one that is lowest at a charge of −1, by 0.53 and 0.70 eV in PBEsol. Its other charges were started only there, and on another site its levels may differ. Of the seven sites that Bi has, only three were calculated.", "Aligned by the mean electrostatic potential, HSE06's valence-band top lies 0.49 eV below r²SCAN's, and its conduction-band bottom 0.30 eV above r²SCAN's, whose gap is 2.84 eV with the supercell's settings. These values leave out spin–orbit coupling, which narrows the ground state's gap by 0.10 eV. Unless it is said below, a deep level stays put while those edges move, so its depth changes by that edge's shift.", "The formation energies and levels are from single points in our DFT code with r²SCAN, at the same k-point, on the structures that VASP relaxed: the perfect cell's and the defect's at charges of +1, 0 and −1. The elements' energies are our DFT code's too, as the chemical potentials are. The structures, the spins, the orbitals that decide which states count and the relaxation that follows a capture are VASP's. So are r²SCAN's own gap and band edges above, and the energy by which the perfect crystal traps a carrier, which therefore compares only roughly with the energies here.", "The level (+1/−1) takes more than one electron at once (negative U), and there the charge 0 lies 0.41 eV higher.", "At a charge of −1, it has 4 O at 2.07 to 2.59 Å, where Bi had 4 O at 2.08 to 2.47 Å. At a charge of +1, it has 6 O at 2.03 to 2.20 Å, where Bi had 4 O at 2.08 to 2.47 Å, and one O atom has moved 1.0 Å towards the defect's site.", "These energies put the crystal 1 meV per atom above its competing phases of other formulas, which is within the functional's error, so it is taken as level with them, which narrows the chemical potentials' range or fixes them.", "At a charge of 0 the defect can capture an electron from the conduction-band bottom, which frees 1.97 eV. The atoms then move, by 6.3 amu^½ Å in mass-weighted distance, and give 1.11 eV to phonons, so the emission peaks at 0.86 eV. Of that relaxation, 0.22 eV is the correction for the cell's size, mostly for the ions' polarisation beyond it. The motion and its forces are only those within the cell. By the forces that set off that motion, the phonons' mean energy is 47 meV, and so the Huang–Rhys factor is 24. That makes the band 0.54 eV wide at half its height in the cold, and 0.63 eV at 300 K. The two states' parabolas cross 0.17 eV up, which is the classical barrier to capture without light. Any error in HSE06's gap passes into these energies. This capture is at the level (0/−1), 1.67 eV above the valence-band top and 1.97 eV below the conduction-band bottom. That isn't among the levels above, since the state at a charge of 0 misses being stable by 0.41 eV where it comes nearest. In that state, with one unpaired electron and 45% of the atoms' spin on one Sn, it has 4 O at 2.00 to 2.27 Å, where Bi had 4 O at 2.08 to 2.47 Å. Stiff modes rule the phonons' mean energy, and far softer ones the atoms' motion, so that Huang–Rhys factor can't be trusted. The electron is taken from its band's edge, though by this method it first traps itself in this crystal, by 0.77 eV, which would lower the zero-phonon line by as much. In our tests in GaN, this method's emission peaks were 0.15 to 0.9 eV too low.", "O₂ is taken as no richer than at 1000 K and 1 bar, and all else is at 0 K. With the Fermi level less than 0.72 eV above the valence-band top, or less than 0.19 eV below the conduction-band bottom, its energy is below zero, so it would form until it had pushed the Fermi level back.", "The remaining notes are on the crystal's structure and ground state.", "Without spin–orbit coupling, a wide gap in r²SCAN of an oxide of Bi is typically within about 10% of the measured edge of absorption."]}, "run_times": {"this_property": ["Our DFT code, r²SCAN single point (55 atoms, 60 k-points): 52 s on 16 vCPUs (AMD EPYC).", "Our DFT code, r²SCAN single point, 4 runs (110 atoms, 1 k-point): from 61 s to 2.5 min (charged cell) on 4 vCPUs (Intel Xeon), summing to 7.2 min.", "Our DFT code, HSE06 single point with band energies (55 atoms, 15 k-points, bands at 6 k-points): 11 min on 32 vCPUs (AMD EPYC).", "Our DFT code, r²SCAN single point with band energies (55 atoms, 25 k-points, bands at 4 k-points): 28 s on 16 vCPUs (AMD EPYC).", "Our DFT code, r²SCAN DFPT Γ-point phonons, permittivity and Born charges with their ground state (55 atoms, 25 k-points, further k-points of its own for the field's response): 16 min on 16 vCPUs (AMD EPYC).", "pydefect, finite-size charge corrections, 11 runs: 2 to 4 s each on 4 vCPUs (AMD EPYC), summing to 29 s.", "Its runs, timed or not, include those on the perfect crystal, and any on an element, but not those behind its hull of competing phases."]}}